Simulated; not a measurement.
{"property": "core-level binding energies and their shifts (XPS)", "surface": "bare Pt(111)", "species": "AsH3 (arsine), after a reaction on the surface. It is split into As (bonded to the surface's Pt) and 3 × H (bonded to the surface's Pt). Within the adsorbate 3 As–H bonds opened.", "structure_from": "r²SCAN+rVV10 in our DFT code relaxed it, after a search with a learned potential. That search was for the whole adsorbate and met this product on the way, so other products may lie lower, and the barrier to it wasn't calculated. In that functional it lies at -4.17 eV from the clean slab and the free adsorbate.", "series": ["Core levels of the products of the adsorption of the hydrides of Ge, As, Se and Br on bare Pt(111), changing the element", "Core levels of the products of the adsorption of AsH3 on the close-packed faces of bare metals, changing the metal"], "slab": "The slab was cut from the bulk crystal, with 4 atomic layers. The lowest 2 are held at the bulk's places. Here its cell has 64 Pt, As and 3 H in all, on 1.07 nm², which makes 0.94 of the added species per nm².", "definition": "A binding energy is the energy that takes one electron out of that atom's core shell, with the other electrons relaxed and the nuclei held, as in the main line of an X-ray photoelectron spectrum (XPS). It counts from the Fermi level. For a shift from a gas, the clean face's work function is added. A shift is this line less the other, so that a positive one is a higher binding energy. Its initial-state part is the change in the depth of the shell's Kohn–Sham level without a hole, and its final-state part is the rest, which is negative where the hole is better screened. Satellites, multiplets and vibrations are left out.", "method": "Plane-wave PAW DFT in VASP 6.6.1, in r²SCAN, RPBE and PBEsol, all on that one structure, with a cutoff of 450 eV, real-space projectors, Gaussian smearing of 0.15 eV, a Γ-centred 3×3 mesh, and the Coulomb kernel cut off across the vacuum. The PAW files are Pt, As_GW and H. Each energy is the difference of two self-consistent total energies, with and without the hole (ΔSCF). The hole is spherical and has no spin, and the rest of the core is frozen. The runs have no spin. The electron goes to the Fermi level. Our own classical correction, for a charge and its mirror image with the calculated dipole, takes out the repulsion of the hole's periodic images. Charges are Bader's, from critic2, and count the hole's own. They're only a rough guide to a shift, since a hole makes its atom's basin swell, and the border between two atoms of one element moves easily. So a species' gain of Bader electrons overstates what the hole draws from the slab, most of all where its atom is bonded to the surface. A bond here is a distance within about 0.4 Å of the sum of two covalent radii.", "scale": "The calculation gives only differences, so each functional is made to match one measured line of each element, which no shift depends on: As 3d5/2 at 41.7 eV from the Fermi level in arsenic (as given by the X-Ray Data Booklet); Pt 4f7/2 at 71.07 eV from the Fermi level in platinum (as given by NIST Technical Note 1289).", "known_errors": "Our lab check was on faces of metals, clean and with atoms or small molecules. r²SCAN missed 19 measured shifts of the substrate's own top atoms by 0.07 eV on average, or 20% of their mean size (RPBE by 0.06 eV and PBEsol by 0.06 eV), and by 0.1 at most, and had the right sign in 15 of the 15 of 0.2 eV or more. It missed 34 binding energies by 0.20 eV on average, or 0.05% (RPBE by 0.26 eV and PBEsol by 0.27 eV), and by 0.7 at most. In a change of those from one species or surface to another it missed by 0.29 eV, or 23% of the changes' mean size. That met our own marks. It had no case like this one, with such a species on this sort of substrate, so these values' errors may be larger. The scale of As is set in a metallic crystal, and carries over to other materials less well. On such scales r²SCAN's binding energies of gases were off from measurements by -0.1 to +0.1 eV for Sn, -1.2 to -0.3 eV for Ti, -1.1 to -0.3 eV for Cr, +0.3 to +0.4 eV for Fe and +0.2 to +0.9 eV for Co (at most 0.3%), and no other element was tested. A distance between such a line and another element's has that error too, and shifts between like compounds should be surer. On the molecules by which we chose the PAW files, r²SCAN's shifts differed on average from those of all-electron PySCF, whose whole core relaxes, by 0.07 eV for As (3%; 3 molecules; 0.03 eV in the final-state part alone) and 0.03 eV for Pt (2%; 3 molecules; 0.05 eV in the final-state part alone). In tests on Al, Cu or Ru, a line moved by 0.02 eV on average and 0.07 at most with the holes twice as far apart, at the same coverage (6 holes, in PBEsol); by 0.01 eV on average and 0.02 at most with a finer k-mesh (6 holes, in PBEsol); by 0.04 eV on average and 0.14 at most with a cutoff of 600 eV and exact projectors (6 holes, in r²SCAN). At the top of a tall species the holes' distance moved one by 0.11 eV. No thicker slab of a metal was tested. No shift of a surface species from a free molecule was checked against measurements, and such a one also has the error of the face's vacuum level. The lines are for this coverage, and include the field of the species in the other cells. In three PBEsol tests outside metals, a quarter of the coverage moved a line by 0.14 to 0.37 eV, or 14 to 27% of the species' change to the vacuum level. A line also depends on its structure: bonds 0.02 Å shorter moved one molecule's Hf 4f by 0.22 eV.", "substrate": {"about": "Its own lines are of a hole in a supercell of 64 atoms of the bulk crystal, at the slab's calculated lattice. The scales' crystals have lattices of their own, so even a pure metal's line can differ a little from the one that sets its scale.", "binding_energy_eV": {"Pt 4f7/2": {"r²SCAN": 71.06, "RPBE": 71.06, "PBEsol": 71.06}}, "clean_face's_work_function_eV": {"r²SCAN": 5.79, "RPBE": 5.53, "PBEsol": 5.84}, "work_function_with_the_species_in_r²SCAN_eV": 5.38}, "lines": [{"line": "As 3d5/2", "atom": "As1", "which_is": "As, bonded to 3 Pt of the surface", "atoms_like_it_with_itself": 1, "bond_lengths_ang": {"surface Pt": [2.37, 2.37, 2.4]}, "height_over_the_clean_face's_outermost_heavy_atom_ang": 1.8, "binding_energy_eV": {"r²SCAN": 41.0, "RPBE": 41.09, "PBEsol": 41.12}, "shifts": [{"from": "free AsH3's As bonded to 3 H", "eV": {"r²SCAN": -2.16, "RPBE": -2.29, "PBEsol": -1.94}, "initial-state_part_in_r²SCAN_eV": 2.13, "final-state_part_in_r²SCAN_eV": -4.29}], "in_r²SCAN": {"bader_charge_without_and_with_the_hole_e": [0.53, 0.14], "species'_gain_of_bader_electrons_with_the_hole": 1.38, "correction_for_the_hole's_images_already_included_eV": 0.0}}, {"line": "Pt 4f7/2", "atom": "Pt2", "which_is": "surface Pt bonded to H and 9 Pt, and to As of the species", "atoms_like_it_with_itself": 1, "bond_lengths_ang": {"H": [1.9], "Pt": "2.80 to 2.87", "species As": [2.4]}, "height_over_the_clean_face's_outermost_heavy_atom_ang": 0.1, "binding_energy_eV": {"r²SCAN": 71.47, "RPBE": 71.4, "PBEsol": 71.38}, "shifts": [{"from": "the substrate's own line", "eV": {"r²SCAN": 0.41, "RPBE": 0.34, "PBEsol": 0.32}, "initial-state_part_in_r²SCAN_eV": 0.04, "final-state_part_in_r²SCAN_eV": 0.37}], "in_r²SCAN": {"bader_charge_without_and_with_the_hole_e": [-0.11, -0.02], "correction_for_the_hole's_images_already_included_eV": 0.0}}, {"line": "Pt 4f7/2", "atom": "Pt3", "which_is": "surface Pt bonded to H and 9 Pt", "atoms_like_it_with_itself": 5, "bond_lengths_ang": {"H": [1.85], "Pt": "2.72 to 2.84"}, "height_over_the_clean_face's_outermost_heavy_atom_ang": 0.0, "binding_energy_eV": {"r²SCAN": 70.92, "RPBE": 70.89, "PBEsol": 70.88}, "shifts": [{"from": "the substrate's own line", "eV": {"r²SCAN": -0.14, "RPBE": -0.17, "PBEsol": -0.18}, "initial-state_part_in_r²SCAN_eV": -0.34, "final-state_part_in_r²SCAN_eV": 0.2}], "in_r²SCAN": {"bader_charge_without_and_with_the_hole_e": [-0.03, 0.03], "range_of_the_like_atoms'_initial-state_shifts_from_this_one_eV": [-0.09, 0.01], "correction_for_the_hole's_images_already_included_eV": 0.0}}, {"line": "Pt 4f7/2", "atom": "Pt4", "which_is": "surface Pt bonded to H and 9 Pt", "atoms_like_it_with_itself": 1, "bond_lengths_ang": {"H": [1.54], "Pt": "2.72 to 2.87"}, "height_over_the_clean_face's_outermost_heavy_atom_ang": 0.1, "binding_energy_eV": {"r²SCAN": 71.65, "RPBE": 71.56, "PBEsol": 71.51}, "shifts": [{"from": "the substrate's own line", "eV": {"r²SCAN": 0.59, "RPBE": 0.5, "PBEsol": 0.45}, "initial-state_part_in_r²SCAN_eV": 0.12, "final-state_part_in_r²SCAN_eV": 0.47}], "in_r²SCAN": {"bader_charge_without_and_with_the_hole_e": [-0.04, -0.03], "correction_for_the_hole's_images_already_included_eV": 0.0}}, {"line": "Pt 4f7/2", "atom": "Pt5", "which_is": "surface Pt bonded to 9 Pt, and to As of the species", "atoms_like_it_with_itself": 2, "bond_lengths_ang": {"Pt": "2.74 to 2.92", "species As": [2.37]}, "height_over_the_clean_face's_outermost_heavy_atom_ang": 0.1, "binding_energy_eV": {"r²SCAN": 71.4, "RPBE": 71.33, "PBEsol": 71.31}, "shifts": [{"from": "the substrate's own line", "eV": {"r²SCAN": 0.34, "RPBE": 0.27, "PBEsol": 0.25}, "initial-state_part_in_r²SCAN_eV": 0.03, "final-state_part_in_r²SCAN_eV": 0.31}], "in_r²SCAN": {"bader_charge_without_and_with_the_hole_e": [-0.15, -0.08], "range_of_the_like_atoms'_initial-state_shifts_from_this_one_eV": [0.0, 0.08], "correction_for_the_hole's_images_already_included_eV": 0.0}}], "agreement_of_the_functionals": {"shifts_whose_sign_they_agree_on": 5, "shifts_whose_sign_they_disagree_on": 0, "their_mean_span": "0.14 eV, or 20% of the shifts' mean size"}, "clean_face's_top_atoms'_binding_energies_in_r²SCAN_eV": ["Pt bonded to 9 Pt, 0.0 Å deep: 70.72", "Pt bonded to 12 Pt, 2.3 Å deep: 71.01"], "structure": {"about": "In Å, with z along the outward normal. The atoms with lines are numbered, and the rest of the species and the slab's nearest atoms follow.", "cell_ang": [[11.102, 0.0, 0.0], [-5.551, 9.615, 0.0], [0.0, 0.0, 19.0]], "atoms": ["As1 0.00 0.00 0.00", "Pt2 -0.02 1.72 -1.67", "Pt3 -6.96 4.09 -1.77", "Pt4 -2.86 1.73 -1.68", "Pt5 -1.48 -0.70 -1.72", "H -2.98 1.79 -0.14", "H -6.96 5.72 -0.91", "H -0.02 3.44 -0.85", "Pt 1.45 -0.72 -1.73", "Pt -8.30 1.72 -1.83", "Pt -5.58 1.72 -1.82", "Pt -4.18 4.12 -1.82", "Pt -4.21 -0.69 -1.81", "Pt -2.85 -3.07 -1.77", "Pt -9.72 4.14 -1.77", "Pt -6.96 2.54 -4.11", "Pt -2.79 0.13 -4.05", "Pt -1.44 4.16 -1.76", "Pt -5.54 6.51 -1.77", "Pt -1.42 -2.27 -4.07", "Pt -8.36 4.93 -4.08", "Pt -5.58 4.94 -4.10", "Pt -4.17 2.52 -4.09", "Pt -1.41 2.51 -4.04", "Pt -0.03 0.13 -4.06", "Pt 1.34 2.52 -4.07"]}, "run_times": ["the ground state of a slab in VASP, in PBEsol and then RPBE and then r²SCAN (68 atoms): 1,036 s on 16 vCPUs (AMD EPYC).", "a core hole of a slab in VASP, in PBEsol and then RPBE and then r²SCAN, 5 runs (68 atoms): 1,163 to 2,708 s each on 16 vCPUs (AMD EPYC)."]}